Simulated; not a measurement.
{"formula": "PbLuCuSe2S", "space_group": "Cmcm", "property": "Bader charges", "method": {"name": "r²SCAN, with Bader's analysis of the density", "program": "our DFT code", "known_error": "In our tests on over 100 crystals, our DFT code's and VASP's mean charges of an element differed by 0.01 e in the median, and by about 0.3 e at most, in perchlorates, where our DFT code's match a calculation with all the electrons."}, "notes": ["A Bader charge is not an oxidation state: in a salt it's usually smaller, and in an alloy it also counts how the atoms share the space.", "Our own script averages the atoms' charges, and gives any maximum of the density on a bond between two like atoms of a non-metal or metalloid to those atoms.", "The values leave out spin–orbit coupling.", "The remaining notes are on the crystal's structure and ground state.", "r²SCAN puts Cu's and Ag's filled d levels too high, so such a compound's gap is typically 0.6 to 1.1 eV too narrow, and can close.", "With spin–orbit coupling a gap in r²SCAN is usually too narrow, so it needn't be nearer the real one than the gap without."], "values": {"mean_charges_e": {"Pb": 1.11, "Lu": 1.91, "Cu": 0.36, "Se": -1.09, "S": -1.19}, "mean_basin_volumes_Å3": {"Pb": 24.0, "Lu": 13.9, "Cu": 13.4, "Se": 29.5, "S": 24.3}}, "structure": {"cell": {"a": 3.979, "b": 13.424, "c": 10.082}, "sites": [["Pb", "4c", 0, 0.2579, 0.25], ["Lu", "4a", 0, 0, 0], ["Cu", "4c", 0, 0.5256, 0.25], ["Se", "8f", 0, 0.3597, 0.5613], ["S", "4c", 0, 0.9303, 0.25]], "relaxed_in": "r²SCAN", "starting_structure": "a calculated one from the Open Quantum Materials Database"}, "ground_state": {"method": "r²SCAN", "program": "our DFT code", "energy_above_hull_meV_per_atom": 12, "magnetic_order": "none"}, "run_times": {"this_property": ["Our DFT code, r²SCAN single point with Bader charges (12 atoms, 180 k-points): 68 s on 4 vCPUs (Intel Xeon)."]}}